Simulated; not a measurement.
{"defect": "F in place of O", "place": "11.0 Å from the electrode's outer plane at interface 1 and 1.2 Å from the boundary between the oxides, in the amorphous HfO₂", "stack": "amorphous HfO₂ and amorphous SiO₂ between TiN(001) electrodes with 1.7 more O per nm²", "series": ["F in place of O, in a stack of amorphous HfO₂ and amorphous SiO₂ between TiN(001) electrodes with 1.7 more O per nm², by its depth", "Impurities in place of O beside the boundary between the oxides, in the film of interface 1, in a stack of amorphous HfO₂ and amorphous SiO₂ between TiN(001) electrodes with 1.7 more O per nm², by the element"], "model": "The clean cell has 311 atoms and an area of 116 Å², with sides of 10.8 and 10.8 Å. It repeats the electrode and the oxide with no vacuum, so it's a shorted capacitor with two interfaces, whose outer planes of metal are 23.0 Å apart. The amorphous HfO₂ lies at interface 1 and reaches 12.2 Å from it, and the amorphous SiO₂ at interface 2. The electrode is 5 atomic planes of rock-salt TiN(001). It has r²SCAN's lattice. The oxide has 2 O atoms beyond its formula for each interface. So thin a glass lies partly in layers along the electrodes. The clean stack has fields of its own, which a charged defect feels: its bands fall towards the boundary between the oxides from both sides, by about 1.2 eV through the SiO₂. The learned potential PET-MAD melted the oxide and cooled it over 19 ps to its bulk's density, with springs that kept the electrode whole, the silica fully bonded and the layers from mixing. r²SCAN took the lowest of 3 such stacks, tried 56 local disturbances on it (none of the last round lowered it by over 0.06 eV), and relaxed its atoms and period. It is one model, and a real interface has many structures. A barrier comes from a straight line through the oxide's inner potentials, extended towards the metal, though in a glass they can bend. ", "method": "Plane-wave PAW DFT, with waves that fade out about a cutoff of 510 eV and end at 561, a shifted 2×2×1 k-mesh and 0.2 eV of Gaussian smearing, extrapolated to none. The meta-GGA r²SCAN and the screened hybrid HSE06 each relaxed all the atoms, and the meta-GGA LAK is a single point on r²SCAN's structures. Each functional's last run had a search for lower electronic states, and a free spin unless a note says otherwise. A hybrid gives the oxide the widest gap of these, and is the least suited to the metal. The learned potential PET-MAD relaxed 13 starts at this site. r²SCAN relaxed 3 of the resulting forms, and then the lowest with its ions moved as for a higher and a lower charge. HSE06 began from r²SCAN's lowest, from any near rival of another charge, and with those moves if a level lay near the Fermi level. Before r²SCAN's lowest form was chosen, another learned potential relaxed 64 distortions of the best so far, which gave no new form to try. The lattice is the clean stack's. Every formation energy includes r²SCAN's step to a 4×4×1 mesh, which is +0.01 eV. The oxide's band edges are its bulk's in the same functional, lined up by the potential at its inner atoms. A glass's lie in the tails of its bands. The cell is neutral, so any charge on the defect comes from the electrodes, whose Fermi level sets it. Every value is for this cell's 8.6 × 10¹³ defects per cm², with no correction to a lone defect. Inside the oxide that density favours smaller charges, lowers a positive defect's levels and raises a negative one's. No value has vibrations or temperature.", "known_errors": "Against 10 measured barriers for electrons, in stacks with stoichiometric interfaces, HSE06 was 1.34 eV off on average (42% of their size), mostly too low. That failed our check, as it did no better between like cases than predicting no change. Against 8 measured barriers for electrons, in stacks with oxidised interfaces, HSE06 was 0.80 eV off on average (25% of their size), mostly too low. That failed our check, as it did no better between like cases than predicting no change. A defect's shift of the barrier had the measured sign in 9 of 9 cases in HSE06, as a median over sites, though 7 of those medians were under 0.1 eV. No formation energy or size of a shift was checked. Where this model's barriers differ from a real gate's, a defect inside the oxide can take another charge there, and its energy differs by about its charge times that. In r²SCAN, doubling the cell's area (at one k-point) lowered the formation energies of charged defects inside the oxide by 0.07 to 0.21 eV in HfO₂ (four cases, averaging 3.5% of their mean size) and by 0.4 to 0.5 eV in SiO₂ (three, 23%). It moved two in amorphous Al₂O₃ by −0.1 and +0.7 eV, the second of which had rebuilt the small cell's glass, and two at an interface by up to 0.06 eV. A harder search, from other random starts, agreed within 0.02 eV in 22 of 23 sampled cases, and lowered one O vacancy in a glass by 1.4 eV (23%). Both used only PET-MAD. Further starts from another learned potential lowered 5 of 50 cases by over 0.1 eV, by a median of 0.4 eV (19%) and up to 4.8, and the method says whether this case had those. No search annealed, so a lower form can still be missed, above all in a glass.", "notes": ["In HSE06 and r²SCAN the bonding also changed over 5 Å from the defect (O150–Hf220 and O134–Hf220), which is particular to this model, and the bands' shifts include that dipole. Atoms there moved by up to 0.7 Å, so in another cell the energy could differ by half an eV or more.", "By a continuum model that is good to about a factor of two, with a charge of +1 its periodic copies raise the formation energy by roughly 0.1 eV, against a lone defect's between the same electrodes."], "conventions": "A formation energy exchanges atoms with F₂ molecules and O₂ molecules. Edges and peaks count from the Fermi level, and the near atoms' places from the defect, with z rising through the oxide from interface 1 to 2. The barrier runs from the Fermi level to the oxide's conduction edge, and HSE06's is for its own relaxed stack. The bands' shift fades towards a far electrode because the two are shorted. A peak is one in the density of Kohn–Sham states on the oxide's atoms near the defect, between −5 and +2.8 eV, and isn't a charge transition level. An orbital of both spins that lay wholly on those atoms would count as two states. The defect's charge state counts from the clean site, and is inferred from the count of electrons, the spin and the electrode's gain of Bader electrons, where those agree. Other charge states are given if they were found within 0.7 eV in r²SCAN, or 0.35 in HSE06. The electrode's gain is a tenth to four fifths of the charge, since the oxide's polarisation offsets part of it, and its outer layer can take part.", "the_site_in_the_clean_stack_in_r²SCAN": [{"atom": "O146", "bonds_angstrom": ["Hf 2.04", "Hf 2.19", "Hf 2.27"], "bader_charge": -1.37}], "formation_energy_eV": {"HSE06": 0.97, "LAK": 0.96, "r²SCAN": 0.96}, "inferred_charge_state": {"HSE06": "+1", "LAK": "+1", "r²SCAN": "+1"}, "agreement_of_the_functionals": {"formation_energy": "the same sign in all, with a spread of 0.01 eV, or 1% of its mean size"}, "relaxed_structure": {"HSE06": {"bonds_angstrom": {"F312": {"Hf190": 2.05, "Hf147": 2.36}}, "new_bonds_between_host_atoms_angstrom": {"O150–Hf220": 2.07, "Hf182–O288": 2.34}, "broken_bonds_angstrom": {"O134–Hf220": 3.07, "O144–Hf182": 3.07, "Hf149–O171": 2.9, "O184–Hf220": 3.04}, "largest_move_of_a_host_atom_angstrom": {"within 5 Å": 0.57, "beyond": 0.74}, "near_atoms_angstrom": {"F312": [0.0, 0.0, 0.0], "Hf190": [-0.71, -1.82, 0.65], "Hf147": [1.26, 1.62, -1.15], "O171": [1.07, -0.06, -2.46], "O139": [2.12, 1.74, 0.84], "O169": [-0.06, 2.86, 0.39], "O135": [-2.25, -0.81, -1.63], "O207": [-0.31, -2.6, -1.3], "O153": [-2.0, 1.82, -1.32], "O291": [-0.69, -1.47, 2.54], "Si290": [0.93, 2.49, 1.66], "O241": [0.22, 1.53, 2.76], "O167": [-2.8, -0.9, 1.24], "Hf182": [-0.69, -0.99, -2.97], "O263": [1.06, -2.86, 1.03], "Hf228": [-3.25, 0.39, -0.32], "O138": [-2.67, 1.86, 1.17]}}, "r²SCAN": {"bonds_angstrom": {"F312": {"Hf190": 2.06, "Hf147": 2.32}}, "new_bonds_between_host_atoms_angstrom": {"O150–Hf220": 2.24, "Hf182–O288": 2.38}, "broken_bonds_angstrom": {"O144–Hf182": 3.07}, "largest_move_of_a_host_atom_angstrom": {"within 5 Å": 0.52, "beyond": 0.36}}}, "electrons": {"HSE06": {"oxide_edges_nearest_the_defect_in_the_clean_stack_eV": {"valence": -4.43}, "those_edges_as_the_layer_of_defects_shifts_them_eV": {"valence": -5.06, "conduction": 0.5}, "peaks_that_it_adds_in_that_gap": "none found", "bader_electrons_gained_by_the_electrode": 0.45, "bader_charges": {"F312": -0.81, "Hf190": 2.8, "Hf147": 2.77}, "their_changes_from_the_clean_stack": {"Hf190": 0.03, "Hf147": 0.0}, "spin_on_the_near_atoms_muB": 0.0, "shift_of_the_oxide's_bands_eV_by_distance_from_that_interface": {"5 Å": -0.3, "7 Å": -0.47, "11 Å": -0.6, "15 Å": -0.45, "19 Å": -0.16}}, "LAK": {"oxide_edges_nearest_the_defect_in_the_clean_stack_eV": {"valence": -3.8}, "those_edges_as_the_layer_of_defects_shifts_them_eV": {"valence": -4.28, "conduction": 0.3}, "peaks_that_it_adds_in_that_gap": "none found", "bader_electrons_gained_by_the_electrode": 0.43, "bader_charges": {"F312": -0.81, "Hf190": 2.8, "Hf147": 2.78}, "their_changes_from_the_clean_stack": {"Hf190": 0.03, "Hf147": 0.0}, "spin_on_the_near_atoms_muB": 0.0, "shift_of_the_oxide's_bands_eV_by_distance_from_that_interface": {"5 Å": -0.3, "7 Å": -0.43, "11 Å": -0.47, "15 Å": -0.35, "19 Å": -0.12}}, "r²SCAN": {"oxide_edges_nearest_the_defect_in_the_clean_stack_eV": {"valence": -3.66}, "those_edges_as_the_layer_of_defects_shifts_them_eV": {"valence": -4.13, "conduction": 0.32}, "peaks_that_it_adds_in_that_gap": "none found", "bader_electrons_gained_by_the_electrode": 0.39, "bader_charges": {"F312": -0.8, "Hf190": 2.75, "Hf147": 2.73}, "their_changes_from_the_clean_stack": {"Hf190": 0.03, "Hf147": 0.0}, "spin_on_the_near_atoms_muB": 0.0, "shift_of_the_oxide's_bands_eV_by_distance_from_that_interface": {"5 Å": -0.29, "7 Å": -0.41, "11 Å": -0.45, "15 Å": -0.34, "19 Å": -0.11}}}, "run_times": ["search of the defect's forms with the learned potential PET-MAD (311 atoms): 293 s on 16 vCPUs (Intel Xeon).", "relaxation with r²SCAN, 2 runs (311 atoms): 142 to 617 s each on 16 vCPUs (AMD EPYC).", "single point with r²SCAN, 4 runs (311 atoms): 336 to 1,000 s each on 32 vCPUs (AMD EPYC).", "relaxation with r²SCAN, 5 runs (311 atoms): 588 to 1,182 s each on 32 vCPUs (AMD EPYC, Intel Xeon).", "relaxations with a learned potential, and not DFT (311 atoms): 16 s on one shared H100.", "single point with HSE06 (311 atoms): 339 s on one H100.", "relaxation with HSE06 (311 atoms): 56 s on one H100.", "single point with HSE06, 2 runs (311 atoms): 262 to 294 s each on one H200.", "relaxation with HSE06, 2 runs (311 atoms): 43 to 98 s each on one H200.", "single point with LAK, 2 runs (311 atoms): 738 to 1,026 s each on 32 vCPUs (AMD EPYC)."]}